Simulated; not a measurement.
{"formula": "AuInS2", "space_group": "P2/c", "property": "electric field gradients and quadrupole couplings", "method": {"name": "r²SCAN", "program": "dft", "known_error": "These runs use's own PAW data, which differ from the ground state's."}, "notes": ["The gradients are for atoms at rest. Vzz is the tensor's principal value of largest size. A coupling is the size of eQVzz/h, for the isotope's tabulated quadrupole moment Q (Stone, IAEA, INDC(NDS)-0833, 2021).", "Spin–orbit coupling is left out, which can move the gradients at and beside Au and In. In our tests it moved some heavy elements' by next to nothing, and Bi's in Bi₂Se₃ by over half.", "The remaining notes are on the crystal's structure and ground state.", "With spin–orbit coupling a gap in r²SCAN is usually too narrow, so it needn't be nearer the real one than the gap without."], "values": {"sites": {"Au": {"Vzz_1e21_V_per_m2": -43.3, "asymmetry": 0.01, "Vzz_axis": "towards a neighbouring S", "isotope": "197Au", "quadrupole_coupling_size_MHz": 573, "highest_NQR_line_MHz": 286}, "In": {"Vzz_1e21_V_per_m2": -7.5, "asymmetry": 0.05, "isotope": "115In", "quadrupole_coupling_size_MHz": 140, "highest_NQR_line_MHz": 23.3}, "S": {"Vzz_1e21_V_per_m2": 5.02, "asymmetry": 0.59, "isotope": "33S", "quadrupole_coupling_size_MHz": 8.42, "highest_NQR_line_MHz": 4.45}}}, "structure": {"cell": {"a": 6.984, "b": 3.929, "c": 6.62, "beta": 95.18}, "sites": [["Au", "2a", 0, 0, 0], ["In", "2f", 0.5, 0.2135, 0.25], ["S", "4g", 0.2978, 0.2569, 0.5556]], "relaxed_in": "r²SCAN", "starting_structure": "a calculated one from the Alexandria database"}, "ground_state": {"method": "r²SCAN", "program": "dft", "energy_above_hull_meV_per_atom": 30, "magnetic_order": "none"}, "notes_on_the_results": {"notes": ["Among the atoms of Au, Vzz lies along 2 different directions.", "By Löwdin's projections in the DFT code, Au's d orbitals hold 9.70 electrons, and dxy + dx²−y² − (dxz + dyz)/2 − dz² is +0.24, with z along the axis of Vzz. These counts move charge from anions to cations, so they compare only between sites with like neighbours, and to about 0.03 electron. A positive imbalance makes Vzz more positive, but uneven p orbitals, which aren't counted, often outweigh it.", "The gradient at Au is less sure than the known error says. Those of linear gold(I) were 11 to 38% too small, and those of square-planar gold(III) up to 1.9 mm/s off, most of all where the measured one is near zero.", "The remaining notes are on the crystal's structure and ground state.", "The crystal lies 30 meV per atom above another structure of this formula, one from OQMD in space group R-3m.", "At its size, the gap in r²SCAN is typically 20 to 40% too narrow, by our tests, and can be under half the real one."]}, "run_times": {"this_property": ["r²SCAN single point with electric field gradients (8 atoms, 216 k-points): 10 s on 4 vCPUs (Intel Xeon).", "r²SCAN single point (8 atoms, 216 k-points): 28 s on 4 vCPUs (Intel Xeon).", "Together these used 2.5 vCPU-minutes."]}}